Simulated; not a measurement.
{"formula": "Y6C2SeS3", "space_group": "C2/m", "property": "electric field gradients and quadrupole couplings", "method": {"name": "r²SCAN", "program": "dft", "known_error": "In our tests on 74 crystals, 83 quadrupole couplings of various elements lay typically 10% from the measured ones, and within 25% four times in five, though small ones can be far off."}, "notes": ["The gradients are for atoms at rest. Vzz is the tensor's principal value of largest size. A coupling is the size of eQVzz/h, for the isotope's tabulated quadrupole moment Q (Stone, IAEA, INDC(NDS)-0833, 2021). A site's number counts its element's sites in the structure's order."], "caution": "Some of these results are doubtful; see the notes after them.", "structure": {"cell": {"a": 16.786, "b": 3.795, "c": 7.84, "beta": 103.42}, "sites": [["Y", "4i", 0.1732, 0, 0.124], ["Y", "4i", 0.1759, 0, 0.5645], ["Y", "4i", 0.4822, 0, 0.729], ["C", "4i", 0.3313, 0, 0.6642], ["Se", "2a", 0, 0, 0], ["S", "2c", 0, 0, 0.5], ["S", "4i", 0.3384, 0, 0.165]], "relaxed_in": "r²SCAN", "starting_structure": "a calculated one from the Alexandria database"}, "values": {"sites": {"Y1": {"Vzz_1e21_V_per_m2": 3.02, "asymmetry": 0.46}, "Y2": {"Vzz_1e21_V_per_m2": 1.93, "asymmetry": 0.71}, "Y3": {"Vzz_1e21_V_per_m2": -3.75, "asymmetry": 0.11}, "C": {"Vzz_1e21_V_per_m2": 0.26, "asymmetry": 0.93}, "Se": {"Vzz_1e21_V_per_m2": 2.55, "asymmetry": 0.35}, "S1": {"Vzz_1e21_V_per_m2": 1.07, "asymmetry": 0.03, "Vzz_axis": "along a", "isotope": "33S", "quadrupole_coupling_size_MHz": 1.8, "highest_NQR_line_MHz": 0.898}, "S2": {"Vzz_1e21_V_per_m2": 1.01, "asymmetry": 0.29, "Vzz_axis": "at 88° to its shortest bond (to Y)", "isotope": "33S", "quadrupole_coupling_size_MHz": 1.7, "highest_NQR_line_MHz": 0.859}}}, "ground_state": {"method": "r²SCAN", "program": "dft", "energy_above_hull_meV_per_atom": 25, "magnetic_order": "none"}, "notes_on_the_results": {"notes": ["By Löwdin's projections, S1's p orbital along the axis of Vzz holds 1.57 electrons, and the two across it 1.58 each on average; S2's p orbital along the axis of Vzz holds 1.60 electrons, and the two across it 1.62 each on average. These counts move charge from anions to cations, so they compare only between sites with like neighbours, and to about 0.03 electron. In our tests an imbalance of under 0.2 electron followed the gradient poorly.", "At Y1, Y2, Y3, C and Se, a coarser mesh of k-points may change the gradient by up to a quarter, or by 0.04 × 10²¹ V/m² where it is small.", "Where the asymmetry is near 1, Vzz's sign and axis say little."]}, "run_times": {"this_property": ["r²SCAN single point with electric field gradients, 2 runs (12 atoms): 12 s (392 k-points) and 25 s (864 k-points) on 16 vCPUs (AMD EPYC).", "r²SCAN single point (12 atoms, 392 k-points): 20 s on 16 vCPUs (AMD EPYC).", "Together these used 15 vCPU-minutes."]}}